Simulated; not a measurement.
{"formula": "BaP10", "space_group": "Cmc2_1", "property": "Seebeck coefficient against doping and temperature", "of": {"carriers": "holes"}, "method": {"name": "Boltzmann equation at a constant relaxation time, on HSE06's bands with spin–orbit coupling, as our own script fitted them to its levels and r²SCAN's", "program": "The DFT code and BoltzTraP2 26.3.1", "known_error": "In our only tests with gaps over 1 eV in r²SCAN, on three oxides and TiCoSb, whose gaps reach 2.2 eV, it fell short of all 14 measured coefficients, typically by a third. Our checks add no k-points between the lines that a note describes, so a value can occasionally be off by several times what they show, above all where many bands cross near an edge, as in a supercell."}, "notes": ["Each mass is that of one parabolic band with as many holes and the same conductivity or Seebeck coefficient.", "The values without an axis are for grains of all orientations side by side.", "While one sign of carrier conducts, the coefficient depends on how the relaxation time changes with energy, and not on its length. The second set of values has scattering in proportion to the density of states, which in doped crystals missed measurements by more, nearly always falling short, and sometimes had the wrong sign.", "The highest power factor is sought among the dopings of 10¹⁷ to 10²¹ per cm³ that give the coefficient the carriers' own sign, and leave the Fermi level within 0.5 eV of the gap.", "Doping only moves the Fermi level in the static crystal's bands, which is crude at 10²¹ per cm³. Phonon drag and polarons are left out, and whether the crystal can be so doped or so heated isn't calculated.", "The remaining notes are on the crystal's structure and ground state.", "The gap in r²SCAN is typically 20 to 30% too narrow, by our tests."], "structure": {"cell": {"a": 6.485, "b": 12.864, "c": 12.119}, "sites": [["Ba", "4a", 0, 0.1868, 0], ["P", "4a", 0, 0.0682, 0.4482], ["P", "4a", 0, 0.0907, 0.726], ["P", "4a", 0, 0.1879, 0.5779], ["P", "4a", 0, 0.3901, 0.4005], ["P", "4a", 0, 0.4087, 0.2234], ["P", "4a", 0, 0.4471, 0.9404], ["P", "8b", 0.2453, 0.3746, 0.8409], ["P", "8b", 0.2496, 0.0228, 0.1906]], "relaxed_in": "r²SCAN", "starting_structure": "a calculated one from the Materials Project"}, "values": {"net_doping_per_cm3": [1e+18, 1e+19, 1e+20, 1e+21], "seebeck_coefficient_microvolt_per_K": {"300 K": [576, 379, 196, 49], "600 K": [673, 475, 280, 107], "900 K": [729, 531, 334, 150]}, "seebeck_coefficient_with_scattering_by_density_of_states_microvolt_per_K": {"300 K": [491, 295, 121, -11], "600 K": [599, 401, 208, 41], "900 K": [662, 464, 268, 89]}, "seebeck_coefficient_by_axis_microvolt_per_K": {"a": {"300 K": [642, 442, 238, 47], "600 K": [696, 498, 300, 114], "900 K": [740, 541, 343, 153]}, "b": {"300 K": [538, 342, 161, 52], "600 K": [652, 454, 262, 109], "900 K": [727, 529, 334, 163]}, "c": {"300 K": [566, 370, 189, 51], "600 K": [666, 468, 274, 99], "900 K": [720, 521, 324, 138]}}, "conductivity_over_relaxation_time_1e18_per_ohm_m_s": {"300 K": [0.028, 0.28, 2.7, 16], "600 K": [0.019, 0.19, 1.8, 13], "900 K": [0.013, 0.13, 1.3, 9.9]}, "conductivity_over_relaxation_time_by_axis_1e18_per_ohm_m_s": {"a": {"300 K": [0.022, 0.22, 2.5, 20], "600 K": [0.02, 0.2, 2.0, 15], "900 K": [0.015, 0.15, 1.5, 12]}, "b": {"300 K": [0.03, 0.29, 2.4, 10], "600 K": [0.015, 0.15, 1.4, 8.7], "900 K": [0.0099, 0.099, 0.95, 7.3]}, "c": {"300 K": [0.034, 0.34, 3.1, 18], "600 K": [0.021, 0.21, 2.0, 14], "900 K": [0.014, 0.14, 1.4, 10]}}, "undoped_seebeck_coefficient_microvolt_per_K": {"900 K": -102}, "undoped_seebeck_coefficient_with_scattering_by_density_of_states_microvolt_per_K": {"900 K": 138}, "undoped_seebeck_coefficient_by_axis_microvolt_per_K": {"a": {"900 K": 13}, "b": {"900 K": -304}, "c": {"900 K": -40}}, "undoped_conductivity_over_relaxation_time_1e18_per_ohm_m_s": {"900 K": 7.6e-05}, "undoped_conductivity_over_relaxation_time_by_axis_1e18_per_ohm_m_s": {"a": {"900 K": 8e-05}, "b": {"900 K": 6.9e-05}, "c": {"900 K": 7.8e-05}}, "undoped_carriers_of_each_sign_per_cm3": {"900 K": 2700000000000000.0}, "fermi_level_below_the_valence_band_top_eV": {"300 K": [-0.1, -0.04, 0.03, 0.14], "600 K": [-0.28, -0.16, -0.04, 0.11], "900 K": [-0.49, -0.31, -0.13, 0.07]}, "conductivity_mass_in_electron_masses": {"300 K": [0.99, 1.0, 1.1, 1.7], "600 K": [1.5, 1.5, 1.6, 2.2], "900 K": [2.2, 2.2, 2.2, 2.8]}, "seebeck_mass_in_electron_masses": {"300 K": [1.9, 1.9, 2.0, 1.7], "600 K": [2.0, 2.0, 2.0, 2.0], "900 K": [2.1, 2.1, 2.1, 2.0]}, "highest_power_factor_over_relaxation_time_1e10_W_per_m_K2_s": {"300 K": 11, "600 K": 18, "900 K": 23}, "doping_at_that_power_factor_per_cm3": {"300 K": 2e+20, "600 K": 4e+20, "900 K": 6e+20}, "seebeck_coefficient_at_that_power_factor_microvolt_per_K": {"300 K": 155, "600 K": 177, "900 K": 184}, "gap_of_these_bands_eV": 1.93}, "ground_state": {"method": "r²SCAN", "program": "dft", "energy_above_hull_meV_per_atom": 0, "magnetic_order": "none"}, "notes_on_the_results": {"notes": ["The bands are r²SCAN's, corrected by a fit to HSE06's own levels at 36 k-points. Near the edges the fit misses a point that is left out of it by about 8 meV, on average.", "The bands have a gap of 1.93 eV, against a gap of 1.47 eV in r²SCAN with spin–orbit coupling.", "The sums count the calculated bands' states within 1.2 eV of the band edges, with BoltzTraP2's limit on the Fermi function's argument (fd._FD_XMAX) set to 60. For the second set, our script finds the mean squared velocity at each energy in bins of 0.005 meV, on up to eight randomly shifted k-meshes.", "BoltzTraP2 interpolated the bands from 357 k-points that symmetry leaves distinct, and misses further points near the edges by about 2 meV. The crystal's lattice planes lie up to 12.1 Å apart, so each k-point near a band edge was put on a line of 12 across the zone, at right angles to those planes. As a check, the sums were repeated with lines of half as many, and with a Fourier series that is smoother from one line to the next, each time with other random shifts. That changes the given tables of Seebeck coefficients and conductivities by 4% or less, with a coefficient's size taken as at least 86 μV/K and at most 500.", "The undoped values hang on the gap, and the coefficient above all on the assumption that electrons and holes have the same relaxation time. At 900 K the two sets disagree even in its sign, so the bands alone don't settle it. At 900 K they hold only for a perfect crystal, since a real one's defects can outnumber so few carriers. At 300 and 600 K so few carriers cross the gap that they aren't given."]}, "run_times": {"this_property": ["r²SCAN+SOC single point with band energies, 7 runs (22 atoms, 24 k-points): from 23 s (bands at 6 k-points) to 8.2 min (bands at 102 k-points) on 16 vCPUs, summing to 19 min.", "Gaussian-process model of a hybrid's correction to the bands, 3 runs: 1 to 2 s each on 4 vCPUs (Intel Xeon), summing to 5 s.", "HSE06+SOC single point with band energies, 2 runs (22 atoms, 12 k-points, light settings): 3.9 min (bands at 12 k-points) and 6.0 min (bands at 18 k-points) on 32 vCPUs (AMD EPYC).", "BoltzTraP2, band interpolation and Boltzmann transport, 3 runs (22 atoms, 34 bands): from 25 s to 32 s (both of those: 357 irreducible k-points) on 4 vCPUs (AMD EPYC), summing to 87 s.", "Together these used 10 vCPU-hours."]}}